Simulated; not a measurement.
{"formula": "Cu2Au4AlSb", "space_group": "R-3m", "property": "relaxed structure and formation energy", "method": {"name": "r²SCAN", "program": "dft", "known_error": "On alloys and other crystals with few anions or none in our tests, it missed measured formation enthalpies by 0.05 eV per atom and volumes by 1.5% on average. Its competing phases and elements may have used any of our builds. Put on one zero, their energies agreed within 0.13 meV per atom in nine of ten, but about one magnetic run in fifty ended in another state."}, "notes": ["A learned potential took the relaxation's first steps, and DFT finished it. No distortion of lower symmetry was looked for, except any that an order of spins or orbitals brings, so the crystal may be unstable against one.", "The values with spin–orbit coupling rest on a further run, with no atom moved. All the others leave it out.", "The hull is built from a list of measured and predicted phases of these elements, in the same method. Most of those were relaxed by a learned potential and then loosely by DFT, which in a few left the potential's cell as it was.", "In our tests the cohesive energies of 22 transition metals missed by 0.4 eV per atom on average, and a compound carries its elements' errors in proportion.", "The states at the Fermi level are averaged over about 0.1 eV.", "A label such as Au1 counts that element's sites, in the structure's order.", "The formation energy is relative to fcc Cu, fcc Au, fcc Al and rhombohedral Sb.", "Our list of phases has no other structure of this formula, so none was compared."], "caution": "Some of these results are doubtful; see the notes after them.", "structure": {"cell": {"a": 4.37, "c": 24.896}, "sites": [["Cu", "6c", 0, 0, 0.2615], ["Au", "6c", 0, 0, 0.1071], ["Au", "6c", 0, 0, 0.3701], ["Al", "3a", 0, 0, 0], ["Sb", "3b", 0, 0, 0.5]], "relaxed_in": "r²SCAN", "before_relaxation": {"source": "a calculated one from the Alexandria database", "space_group": "R-3m", "cell": {"a": 4.426, "c": 24.937}, "sites": [["Cu", "6c", 0, 0, 0.2598], ["Au", "6c", 0, 0, 0.1082], ["Au", "6c", 0, 0, 0.37], ["Al", "3a", 0, 0, 0], ["Sb", "3b", 0, 0, 0.5]]}}, "values": {"formation_energy_eV_per_atom": -0.059, "energy_above_hull_meV_per_atom": 102, "cohesive_energy_eV_per_atom": 3.51, "band_gap_eV": 0.0, "states_at_fermi_level_per_eV_per_atom": 0.32, "unenhanced_sommerfeld_coefficient_mJ_per_K2_per_mol_of_atoms": 0.75, "density_g_per_cm3": 12.87, "volume_Å3_per_atom": 17.16, "magnetic_order": "none", "formation_energy_with_spin_orbit_eV_per_atom": -0.065, "band_gap_with_spin_orbit_eV": 0.0, "states_at_fermi_level_with_spin_orbit_per_eV_per_atom": 0.32, "dimensions_of_bonding": 3, "is_polar": false, "nearest_neighbours_Å": {"Au–Al": 2.67, "Cu–Au": 2.67, "Au–Sb": 2.93}, "neighbours": {"Cu": "7 Au (6 at 2.67 and 1 at 2.70 Å) and 3 Al at 3.09 Å", "Au1": "1 Al at 2.67 Å, 3 Cu at 2.67 Å, 3 Sb at 2.93 Å and 3 Au at 3.07 Å", "Au2": "4 Cu (3 at 2.67 and 1 at 2.70 Å), 3 Al at 2.68 Å, 6 Au (3 at 3.07 and 3 at 3.12 Å) and 1 Sb at 3.23 Å", "Al": "8 Au (2 at 2.67 and 6 at 2.68 Å) and 6 Cu at 3.09 Å", "Sb": "8 Au (6 at 2.93 and 2 at 3.23 Å)"}, "shortest_distances_of_other_pairs_Å": {"Cu–Sb": 3.46}, "lowest_mixture_of_other_formulas": [{"formula": "Cu3Au4Al", "space_group": "I4/mmm", "share_of_atoms": 0.5, "formation_energy_eV_per_atom": -0.16, "structure_is_from": "Alexandria"}, {"formula": "CuAu3Al", "space_group": "Cmcm", "share_of_atoms": 0.312, "formation_energy_eV_per_atom": -0.223, "structure_is_from": "Alexandria"}, {"formula": "AuSb2", "space_group": "Pa-3", "share_of_atoms": 0.188, "formation_energy_eV_per_atom": -0.059, "structure_is_from": "the Materials Project"}], "energy_above_that_mixture_meV_per_atom": 102}, "notes_on_the_results": {"notes": ["In a separate calculation of its elastic constants at 0 K, a strain lowered the structure's energy, so it came out mechanically unstable. These values are for it undistorted.", "No lower state came from starting with parallel spins."]}, "run_times": {"relaxation_and_ground_state": ["The learned potential PET-MAD, first guess at the structure, which DFT may not use (8 atoms): 12 s on 4 vCPUs (Intel Xeon).", "r²SCAN single point, 5 runs (8 atoms): from 7 s (256 k-points, light settings) to 14 s (722 k-points) on 4 vCPUs (Intel Xeon), summing to 55 s.", "r²SCAN relaxation, 2 runs (8 atoms): 10 s (338 k-points, 6 steps) and 15 s (722 k-points, 5 steps) on 16 vCPUs (AMD EPYC).", "r²SCAN single point with band energies (8 atoms, 392 k-points, bands at 180 k-points): 13 s on 16 vCPUs (Intel Xeon).", "r²SCAN single point with density of states (8 atoms, 196 k-points, 1,568-point k-mesh for the density of states): 19 s on 4 vCPUs (Intel Xeon).", "r²SCAN+SOC single point with density of states (8 atoms, 196 k-points, 1,568-point k-mesh for the density of states): 24 s on 16 vCPUs (AMD EPYC).", "Together these used 22 vCPU-minutes."]}}